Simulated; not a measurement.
{"formula": "Mg2RuAl", "space_group": "P4mm", "property": "Bader charges", "method": {"name": "r²SCAN, with Bader's analysis of the density", "program": "our DFT code", "known_error": "In our tests on over 100 crystals, our DFT code's and VASP's mean charges of an element differed by 0.01 e in the median, and by about 0.3 e at most, in perchlorates, where our DFT code's match a calculation with all the electrons."}, "notes": ["Sites are numbered by element in the order of the structure's list, and are given only where an element's atoms differ by 0.05 e or more.", "A Bader charge is not an oxidation state: in a salt it's usually smaller, and in an alloy it also counts how the atoms share the space.", "Our own script averages the atoms' charges, and gives any maximum of the density on a bond between two like atoms of a non-metal or metalloid to those atoms.", "Electrons between the atoms, as in an electride, count as an atom's unless the density has a maximum there."], "structure": {"cell": {"a": 3.186, "c": 6.73}, "sites": [["Mg", "1a", 0, 0, 0], ["Mg", "1b", 0.5, 0.5, 0.3192], ["Ru", "1a", 0, 0, 0.561], ["Al", "1b", 0.5, 0.5, 0.7212]], "relaxed_in": "r²SCAN", "starting_structure": "a calculated one from the Alexandria database"}, "values": {"mean_charges_e": {"Mg": 1.26, "Ru": -3.08, "Al": 0.55}, "charges_of_unlike_sites_e": {"Mg1": 1.07, "Mg2": 1.46}, "mean_basin_volumes_Å3": {"Mg": 9.1, "Ru": 32.9, "Al": 17.4}}, "ground_state": {"method": "r²SCAN", "program": "our DFT code", "energy_above_hull_meV_per_atom": 87, "magnetic_order": "none"}, "run_times": {"this_property": ["Our DFT code, r²SCAN single point with Bader charges (4 atoms, 3,072 k-points): 15 s on 4 vCPUs (AMD EPYC)."]}}